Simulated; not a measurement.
{"film": "amorphous In–W oxide (In:W = 5:1)", "defect": "an oxygen vacancy", "method": "Plane-wave PAW DFT in our DFT code, at the one k-point (¼, ¼, ¼) and at the film's own fixed lattice. r²SCAN found the structures, with the middle of a smooth cutoff at 330 eV in the searches and then at 540 eV. HSE06, DD-PBE0 and HISS are single points at those structures, at 510 eV. DD-PBE0 has 1/ε∞ = 0.258 of exact exchange, by the film's calculated ε∞, and HISS is a double range-separated hybrid. An even number of electrons was relaxed without spin, and then tested for a lower magnetic state in r²SCAN, but in the hybrids' single points only at saddles with a narrow gap, and where W has about a fifth or more of r²SCAN's highest filled level. \"HSE06, relaxed\" is no single point, but has each structure converged again in HSE06. At each charge DFT relaxed starting structures about the site, and for a full shell that stayed there a learned potential proposed more. The lowest form at the site was taken, which needn't be the lowest in the cell. Where hops were searched, it then settled, step by step, into any lower minimum that it reaches with its electrons kept, either over less than 0.2 eV or, if that minimum is no hop away, by a way no higher than its lowest hop. Values are for the settled form unless they say otherwise. No search was made for single electrons on one or two W ions, which r²SCAN may not hold. A vacancy lies at that O site of the perfect film which is left over when all O are matched to those by the least movement, so it can move while trapped electrons stay on some of the same metals. An ionised one often settles at another site, and its main level then includes that move. Annealing, which wasn't done, would let an ionised one find lower sites and the glass close up further about it, and so raise its levels. Where no other start held two electrons, some moved metals or an O by 1 to 3 Å to make room for them, and how fast such a form arises is unknown. A formation energy has the Fermi level at the conduction edge, counts O from ½O₂ and H from ½H₂ at rest, and has Kumagai and Oba's correction for a charge's images. A level (q/q′) is the Fermi level at which those charges tie. Levels are counted from the same method's conduction edge in the perfect cell, with its atoms at rest, so a negative one is in the gap and a positive one in the band. A hop moves an O or H by over 1.5 Å to another site, or changes what an H is bonded to. It keeps any trapped electrons at every minimum and saddle on its way, and in r²SCAN has a barrier back of at least 0.15 eV. Its barrier is r²SCAN's highest saddle over the start, with no zero-point energy or correction for images. Where it has several, those within 0.1 eV of that one were tested too, and some lower ones, as where its prefactor is large. Its rate adds the waiting time over any of them that lengthens the wait by a quarter or more in some method. An untested one may still be the slowest. A rate is along that one way, and counts no time in any minimum but the start. A hop's end may fall further. A single hop may be undone, so these aren't the activation energies of diffusion. Rates are from harmonic transition-state theory with quantum modes and no thermal expansion, times Skodje and Truhlar's tunnelling factor for a parabolic barrier. A prefactor is one saddle's rate divided by exp(−barrier/kT), so it includes the zero-point energy, which the barrier leaves out. Every method's rate has r²SCAN's prefactor, in which any other mode within 15 cm⁻¹ of zero counts as 15. A site that has no such form, as one that traps nothing, has no value. A hop is a site's lowest of its sort in r²SCAN, even where the defect would sooner ionise. A site has no value where none of that sort was converged, and may have none where its search suggests a lower one, so those that have one needn't be typical. Nor has it one in a method in which the hop is shallow, with a filled level at its start or a counted saddle over the conduction edge or within 0.3 eV of it. Two sites of a cell that give the same values, as where they lead to one form, count once. Each quantity is over the sites that have it in all the methods shown, and a method that lacks over a fifth of its sites isn't shown. Sites are grouped by the metals about the vacant site, the hydroxyl's O or the hydride, and for a level about the O that was taken out.", "film's_making": "The film is modelled by 6 cubic and periodic cells of 165 atoms, with no surface and no hydrogen of their own. They're fully oxidised (In at +3, W at +6), so no cation dopes them, and they have no carriers. A learned potential cooled each from a melt, at 30 K/ps from 1,900 to 700 K, at no pressure. Its cations began mixed at random, and cells so small can't show whether they would separate. r²SCAN relaxed the cells to zero pressure, though a cube keeps a shear stress, mostly of 1 to 2 GPa, and aged them: it put a vacancy (neutral, and +2) or a proton at each O, or a hydride beside each metal atom, relaxed, undid that and relaxed again, and kept forms that were over 0.04 eV lower with no O–O or metal–metal bond. A wider search can still find lower ones. A sputtered or ALD film isn't made so, and its structure may differ.", "known_errors": {"levels": "A random sample of defects was repeated, across some tens of amorphous oxides of In or Sn with various other cations. At the same structures, 34 r²SCAN levels differed in VASP by 0.03 eV, and 70 formation energies by 0.05 (root mean squares; 2 and 4% of the gap). From each method's conduction edge, 136 levels lay on average 0.53 eV higher in r²SCAN than in the RPA with G₀W₀'s edge, and 0.38 higher in HSE06 (20 and 14% of G₀W₀'s gap). DD-PBE0's and HISS's differed from the RPA's by 2 and 4% of it (root mean squares), though their gaps are 19 and 23% wider. None of those was a one-electron level, or that of a hydroxyl's own search. The following tests are of the same methods in amorphous In–Ga–Zn oxides, and not in this film. At 34 sites r²SCAN's search was repeated with twice the effort and another seed. Of their 60 forms, 49 kept their energy within 0.05 eV. Seven came out lower, by up to 0.4 eV (about 30% of r²SCAN's gap), and four higher, by up to 0.75. Forms in five compositions were relaxed again in cells eight times as large, in r²SCAN at the lower cutoff and with no new search. Some bare vacancies then gave their electrons to the band, and fell by 0.4 to 1.5 eV (30% of r²SCAN's gap or more), so the small cell can hold forms that a film wouldn't. They were all three neutral ones whose filled level lay within 0.3 eV of the conduction edge, three of 13 from there to 0.7, and seven of nine at +1 within 0.6, but none of 13 deeper forms. With electrons kept at the defect, 39 levels moved by 0.05 eV (root mean square; 4% of that gap), and 81 formation energies by 0.06, but 20 others, in which more than five atoms move over 0.5 Å, by 0.18 (15%). Where the ionised vacancy barely stays at its site, how far it settles depends on the search. ", "hops": "A random sample of defects was repeated, across some tens of amorphous oxides of In or Sn with various other cations. At the same structures, 55 r²SCAN barriers differed in VASP by 0.04 eV (root mean square; 5% of their mean). Against the RPA at the same structures, 227 barriers differed by 14% of their mean in r²SCAN, 8% in HSE06, 7% in DD-PBE0 and 18% in HISS (root mean squares). On average r²SCAN's were 7% lower, and HISS's 7% higher. The following tests are of the same methods in amorphous In–Ga–Zn oxides, and not in this film. At 34 sites r²SCAN's search was repeated with twice the effort and another seed. Of their 50 lowest barriers, 37 stayed within 0.05 eV. The rest moved by a median of 24%, and three several-fold, mostly as the defect began in another form. At the full cutoff and with opposite finite differences, 12 hops' r²SCAN prefactors moved by 0.08 of a decade (root mean square; 20%), but the harmonic approximation itself wasn't tested. Converged again in cells eight times as large, in r²SCAN at the lower cutoff, 61 barriers moved by 0.10 eV (root mean square; 12% of their mean), and most where the defect rearranges the film widely. Nine more had saddles whose filled level lay over r²SCAN's conduction edge or within 0.3 eV of it, and at least four of those ionised. Even with their electrons kept at the defect, the nine fell by 25% on average (17% in HSE06 at those structures), and two by over 75%. "}, "lab_check": {"levels": "Nothing that this method gives for defects in this film has been checked against measurements. Against six measured amorphous oxides with Sn or Mg, HSE06's gaps were on average 31% too narrow, and HISS's and DD-PBE0's 12 and 15% off (root mean squares). What follows is of the same method in oxides of In, Ga and Zn alone. We found no measured thermodynamic level or formation energy of this defect in an amorphous film, so those and their trends with composition are unchecked. In crystalline ZnO, each method makes the vacancy deep, with no stable +1 charge, as is observed. Its filled level's depth there was 32% (1.0 eV) less than its absorption peak's energy in HSE06, which misses our bar of 0.8 eV, and 9 to 11% less in DD-PBE0 and HISS. With no bar set, 53 neutral vacancies' filled levels in amorphous InGaZnO₄ were compared with the mean optical depths of states in two sorts of transistor, which were put down to vacancies only by comparison with DFT. On average HSE06's were 17 and 31% too shallow, DD-PBE0's 36 and 13% too deep, and HISS's within 15%. HSE06's gap of amorphous InGaZnO₄ is 21% under measured ones, and DD-PBE0's and HISS's are 8 to 9% over.", "hops": "Nothing that this method gives for defects in this film has been checked against measurements. Against six measured amorphous oxides with Sn or Mg, HSE06's gaps were on average 31% too narrow, and HISS's and DD-PBE0's 12 and 15% off (root mean squares). What follows is of the same method in oxides of In, Ga and Zn alone. We found no measured barrier or rate that is known to be this defect's, so these values are unchecked. Models of films' anneals and transistors' drift that were built on like calculations have missed their tests against measurements."}, "density_g/cm³": 6.73, "sites": "24 in 6 cells, each chosen at random, apart from its cell's others", "of_which_are_in_a_lower_form_of_their_cell,_to_which_the_defect_led,_and_needn't_be_typical": 5, "mean_gap_eV": {"r²SCAN": 1.81, "HSE06": 2.81, "DD-PBE0": 3.59, "HISS": 3.72, "HSE06, relaxed": 2.86}, "sites_that_trap_no_further_electrons_in_r²SCAN,_which_alone_searched_them": 1, "other_sites_by_their_stable_charge_at_the_conduction_edge,_before_any_hop": {"r²SCAN": {"+2": 17, "0": 6}, "HSE06": {"+2": 13, "0": 10}, "DD-PBE0": {"0": 15, "+2": 8}, "HISS": {"0": 15, "+2": 8}, "HSE06, relaxed": {"+2": 10, "0": 10}}, "sites_whose_lowest_way_out_found_in_r²SCAN_is_to_ionise,_by_charge": {"0": 19}, "the level (+2/0) from the conduction edge, in eV": {"sites": 20, "mean": {"r²SCAN": 0.22, "HSE06": 0.04, "DD-PBE0": -0.31, "HISS": -0.23, "HSE06, relaxed": 0.0}, "standard_deviation": {"r²SCAN": 0.47, "HSE06": 0.49, "DD-PBE0": 0.5, "HISS": 0.52, "HSE06, relaxed": 0.49}, "least": {"r²SCAN": -0.59, "HSE06": -0.82, "DD-PBE0": -1.17, "HISS": -1.19, "HSE06, relaxed": -0.85}, "most": {"r²SCAN": 1.03, "HSE06": 0.87, "DD-PBE0": 0.52, "HISS": 0.61, "HSE06, relaxed": 0.86}, "HSE06's_mean_by_the_metals": {"In2W": "0.17 at 3 sites", "In3": "-0.37 at 6 sites", "In4": "0.03 at 7 sites"}, "note": "It leaves out the 1 at which r²SCAN traps nothing, which probably lowers it. At 2 of the film's sites the form at charge 0 lies over 1 eV above another trap that its search found, and such sites raise the mean."}, "the level (+2/0) from the conduction edge once each charge has made the most downhill of its lowest few hops, if any, in eV": {"sites": 20, "mean": {"r²SCAN": 0.36, "HSE06": 0.2, "DD-PBE0": -0.15, "HISS": -0.05, "HSE06, relaxed": 0.16}, "standard_deviation": {"r²SCAN": 0.45, "HSE06": 0.46, "DD-PBE0": 0.46, "HISS": 0.5, "HSE06, relaxed": 0.46}, "least": {"r²SCAN": -0.31, "HSE06": -0.44, "DD-PBE0": -0.79, "HISS": -0.77, "HSE06, relaxed": -0.48}, "most": {"r²SCAN": 1.48, "HSE06": 1.27, "DD-PBE0": 0.93, "HISS": 1.03, "HSE06, relaxed": 1.23}, "HSE06's_mean_by_the_metals": {"In2W": "0.17 at 3 sites", "In3": "-0.07 at 5 sites", "In4": "0.06 at 7 sites"}, "note": "It leaves out the 1 at which r²SCAN traps nothing, which probably lowers it. At 2 of the film's sites the form at charge 0 lies over 1 eV above another trap that its search found, and such sites raise the mean."}, "the formation energy at charge +2, in eV": {"sites": 21, "mean": {"r²SCAN": 3.21, "HSE06": 3.34, "DD-PBE0": 4.06, "HISS": 4.32, "HSE06, relaxed": 3.4}, "standard_deviation": {"r²SCAN": 0.53, "HSE06": 0.6, "DD-PBE0": 0.61, "HISS": 0.7, "HSE06, relaxed": 0.6}, "least": {"r²SCAN": 2.45, "HSE06": 2.42, "DD-PBE0": 3.13, "HISS": 3.23, "HSE06, relaxed": 2.48}, "most": {"r²SCAN": 4.25, "HSE06": 4.51, "DD-PBE0": 5.25, "HISS": 5.69, "HSE06, relaxed": 4.58}, "HSE06's_mean_by_the_metals": {"In2W": "3.07 at 3 sites", "In3": "3.45 at 6 sites", "In4": "3.31 at 7 sites", "InW": "3.55 at 3 sites"}}, "the formation energy at charge 0, in eV": {"sites": 23, "mean": {"r²SCAN": 3.75, "HSE06": 3.52, "DD-PBE0": 3.55, "HISS": 3.97, "HSE06, relaxed": 3.51}, "standard_deviation": {"r²SCAN": 0.8, "HSE06": 0.8, "DD-PBE0": 0.8, "HISS": 0.82, "HSE06, relaxed": 0.79}, "least": {"r²SCAN": 2.59, "HSE06": 2.28, "DD-PBE0": 2.31, "HISS": 2.63, "HSE06, relaxed": 2.29}, "most": {"r²SCAN": 6.03, "HSE06": 5.77, "DD-PBE0": 5.8, "HISS": 6.3, "HSE06, relaxed": 5.73}, "HSE06's_mean_by_the_metals": {"In2W": "3.40 at 3 sites", "In3": "2.91 at 7 sites", "In4": "3.41 at 7 sites"}, "note": "At 2 of the film's sites the form at charge 0 lies over 1 eV above another trap that its search found, and such sites raise the mean."}, "the trapped electrons' Kohn–Sham level, where it's the highest filled one, at charge 0, from the conduction edge, in eV": {"sites": 21, "mean": {"r²SCAN": -1.02, "HSE06": -1.57, "DD-PBE0": -2.3, "HISS": -2.06, "HSE06, relaxed": -1.66}, "standard_deviation": {"r²SCAN": 0.32, "HSE06": 0.38, "DD-PBE0": 0.4, "HISS": 0.47, "HSE06, relaxed": 0.36}, "least": {"r²SCAN": -1.53, "HSE06": -2.16, "DD-PBE0": -2.9, "HISS": -2.73, "HSE06, relaxed": -2.21}, "most": {"r²SCAN": -0.49, "HSE06": -0.89, "DD-PBE0": -1.58, "HISS": -1.2, "HSE06, relaxed": -1.01}, "HSE06's_mean_by_the_metals": {"In2W": "-1.29 at 3 sites", "In3": "-1.69 at 6 sites", "In4": "-1.66 at 7 sites"}, "note": "It leaves out any site whose level is buried in the valence band in one of these methods, and so may be too shallow."}, "the level (+2/0) from the conduction edge with both charges at the chosen site, before any settling elsewhere, in eV": {"sites": 15, "mean": {"r²SCAN": -0.06, "HSE06": -0.26, "DD-PBE0": -0.61, "HISS": -0.56, "HSE06, relaxed": -0.29}, "standard_deviation": {"r²SCAN": 0.46, "HSE06": 0.48, "DD-PBE0": 0.48, "HISS": 0.5, "HSE06, relaxed": 0.47}, "least": {"r²SCAN": -0.64, "HSE06": -0.87, "DD-PBE0": -1.22, "HISS": -1.25, "HSE06, relaxed": -0.87}, "most": {"r²SCAN": 0.98, "HSE06": 0.81, "DD-PBE0": 0.47, "HISS": 0.56, "HSE06, relaxed": 0.74}, "HSE06's_mean_by_the_metals": {"In3": "-0.60 at 5 sites", "In4": "-0.23 at 6 sites"}, "note": "It leaves out the 1 at which r²SCAN traps nothing, which probably lowers it. At 2 of the film's sites the form at charge 0 lies over 1 eV above another trap that its search found, and such sites raise the mean."}, "the barrier of the lowest hop found at charge +2 (the vacancy moves), in eV": {"sites": 19, "mean": {"r²SCAN": 0.63, "HSE06": 0.64, "DD-PBE0": 0.64, "HISS": 0.67, "HSE06, relaxed": 0.63}, "standard_deviation": {"r²SCAN": 0.39, "HSE06": 0.4, "DD-PBE0": 0.4, "HISS": 0.42, "HSE06, relaxed": 0.39}, "least": {"r²SCAN": 0.23, "HSE06": 0.22, "DD-PBE0": 0.22, "HISS": 0.23, "HSE06, relaxed": 0.24}, "most": {"r²SCAN": 1.72, "HSE06": 1.56, "DD-PBE0": 1.56, "HISS": 1.6, "HSE06, relaxed": 1.48}, "HSE06's_mean_by_the_metals": {"In3": "0.44 at 6 sites", "In4": "0.64 at 6 sites", "InW": "0.74 at 3 sites"}}, "log10 of the rate per second of the lowest hop found at charge +2 (the vacancy moves), at 100 °C": {"sites": 19, "mean": {"r²SCAN": 4.3, "HSE06": 4.1, "DD-PBE0": 4.0, "HISS": 3.5, "HSE06, relaxed": 4.2}, "standard_deviation": {"r²SCAN": 5.4, "HSE06": 5.3, "DD-PBE0": 5.3, "HISS": 5.4, "HSE06, relaxed": 5.2}}, "log10 of the rate per second of the lowest hop found at charge +2 (the vacancy moves), at 250 °C": {"sites": 19, "mean": {"r²SCAN": 6.7, "HSE06": 6.6, "DD-PBE0": 6.5, "HISS": 6.1, "HSE06, relaxed": 6.7}, "standard_deviation": {"r²SCAN": 3.8, "HSE06": 3.8, "DD-PBE0": 3.8, "HISS": 3.9, "HSE06, relaxed": 3.7}}, "log10 of the rate per second of the lowest hop found at charge +2 (the vacancy moves), at 400 °C": {"sites": 19, "mean": {"r²SCAN": 8.0, "HSE06": 7.9, "DD-PBE0": 7.9, "HISS": 7.6, "HSE06, relaxed": 8.0}, "standard_deviation": {"r²SCAN": 3.0, "HSE06": 3.0, "DD-PBE0": 3.0, "HISS": 3.1, "HSE06, relaxed": 2.9}}, "the barrier of the lowest hop found at charge 0 (the vacancy moves), in eV": {"sites": 13, "mean": {"DD-PBE0": 1.37, "HISS": 1.62}, "standard_deviation": {"DD-PBE0": 0.74, "HISS": 0.84}, "least": {"DD-PBE0": 0.25, "HISS": 0.24}, "most": {"DD-PBE0": 3.04, "HISS": 3.49}, "note": "In r²SCAN the defect would probably ionise first at 9 of them, and the hop is shallow at 7 of them, where a larger cell would probably lower its barrier."}, "log10 of the rate per second of the lowest hop found at charge 0 (the vacancy moves), at 100 °C": {"sites": 13, "mean": {"DD-PBE0": -4.6, "HISS": -7.9}, "standard_deviation": {"DD-PBE0": 9.3, "HISS": 10.7}}, "log10 of the rate per second of the lowest hop found at charge 0 (the vacancy moves), at 250 °C": {"sites": 13, "mean": {"DD-PBE0": 0.6, "HISS": -1.7}, "standard_deviation": {"DD-PBE0": 6.5, "HISS": 7.5}}, "log10 of the rate per second of the lowest hop found at charge 0 (the vacancy moves), at 400 °C": {"sites": 13, "mean": {"DD-PBE0": 3.5, "HISS": 1.7}, "standard_deviation": {"DD-PBE0": 4.9, "HISS": 5.7}}}